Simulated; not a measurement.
{"formula": "Na3Cr3USe8", "space_group": "R-3m", "property": "Bader charges", "method": {"name": "r²SCAN, with Bader's analysis of the density", "program": "our DFT code", "known_error": "In our tests on over 100 crystals, our DFT code's and VASP's mean charges of an element differed by 0.01 e in the median, and by about 0.3 e at most, in perchlorates, where our DFT code's match a calculation with all the electrons."}, "notes": ["A Bader charge is not an oxidation state: in a salt it's usually smaller, and in an alloy it also counts how the atoms share the space.", "Our own script averages the atoms' charges, and gives any maximum of the density on a bond between two like atoms of a non-metal or metalloid to those atoms.", "The values leave out spin–orbit coupling.", "The remaining notes are on the crystal's structure and ground state.", "A partly filled 5f shell has several states in r²SCAN, and a calculation can end in one that is up to 0.1 eV per atom above the lowest, with another gap and another ranking of the magnetic orders.", "The ground state's moments on uranium are the spins alone, without the orbital moments that spin–orbit coupling brings. The real moments on uranium, and their order, may be quite different, or they may vanish.", "r²SCAN puts the filled 5f levels of uranium too high and the empty ones too low, so the real gap may be much wider than r²SCAN's.", "With spin–orbit coupling a gap in r²SCAN is usually too narrow, so it needn't be nearer the real one than the gap without.", "r²SCAN can choose the wrong magnetic order, or give one to a crystal that really has none."], "caution": "The crystal's structure or ground state is in some doubt; see the notes after the results.", "structure": {"cell": {"a": 7.607, "c": 20.602}, "sites": [["Na", "9d", 0.5, 0, 0.5], ["Cr", "9e", 0.5, 0, 0], ["U", "3a", 0, 0, 0], ["Se", "6c", 0, 0, 0.267], ["Se", "18h", 0.1539, 0.8461, 0.5941]], "relaxed_in": "r²SCAN", "starting_structure": "a calculated one from the Alexandria database"}, "values": {"mean_charges_e": {"Na": 0.86, "Cr": 1.27, "U": 1.94, "Se": -1.04}, "mean_basin_volumes_Å3": {"Na": 9.7, "Cr": 11.1, "U": 19.8, "Se": 32.7}}, "ground_state": {"method": "r²SCAN", "program": "our DFT code", "energy_above_hull_meV_per_atom": 31, "magnetic_order": "ferromagnetic", "kind_of_order_is_decided_in_this_method": false}, "notes_on_the_results": {"notes": ["The remaining notes are on the crystal's structure and ground state.", "The magnetic order is undecided, since the lowest states are too close to rank with confidence."]}, "run_times": {"this_property": ["Our DFT code, r²SCAN single point with Bader charges (15 atoms, 400 k-points, spin-polarised): 1.8 min on 16 vCPUs (Intel Xeon)."]}}